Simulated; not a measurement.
{"formula": "SrLaAgS3", "space_group": "P2_1/m", "property": "lattice thermal conductivity", "of": {"temperature_K": 600}, "method": {"name": "the phonons' Boltzmann equation with three-phonon, four-phonon and isotope scattering, and wave-like tunnelling between branches, on forces from r²SCAN+rVV10", "program": "The DFT code, phono3py 4.13 and FourPhonon 1.3, with our own scripts for the force constants", "known_error": "In our tests near 300 K, some in PBEsol, crystals that were too anharmonic for this method or had imaginary modes came out at 0.3 to 4 times the measured value."}, "notes": ["The crystal is taken as perfectly ordered, and any mixing of its elements on one kind of site, as in a solid solution, would usually lower the conductivity, and greatly if their masses differ widely.", "Wavevectors q are in the reciprocal axes of the conventional cell.", "The remaining notes are on the crystal's structure and ground state.", "r²SCAN+rVV10 puts Cu's and Ag's filled d levels too high, so such a compound's gap is typically 0.6 to 1.1 eV too narrow, and can close."], "caution": "Some of these results are doubtful; see the notes after them.", "values": {"conductivity_W_per_m_K": null}, "structure": {"cell": {"a": 7.306, "b": 4.17, "c": 9.42, "beta": 96.38}, "sites": [["Ag", "2e", 0.0733, 0.25, 0.0972], ["Sr", "2e", 0.3201, 0.25, 0.8259], ["La", "2e", 0.7577, 0.25, 0.6014], ["S", "2e", -0.0375, 0.25, 0.341], ["S", "2e", 0.4981, 0.25, 0.346], ["S", "2e", 0.7297, 0.25, 0.941]], "relaxed_in": "r²SCAN+rVV10", "starting_structure": "a calculated one from the Open Quantum Materials Database"}, "ground_state": {"method": "r²SCAN+rVV10", "program": "dft", "energy_above_hull_meV_per_atom": 36, "magnetic_order": "none"}, "notes_on_the_results": {"notes": ["The conductivity isn't settled, since at 600 K the calculated widths of its phonons are on average 10.9% of their frequencies, and we trust this perturbation theory only up to 8%. The fitted force constants give no imaginary phonon.", "The solution itself came to 0.67 W/(m K), as a mean over directions. That and the figures below may be far off, and count as no values. In our tests, crystals that were too anharmonic mostly came out at 0.4 to 0.9 times their measured conductivities, but CuI at 4 times. The force constants were fitted to the forces in 118 randomly displaced supercells, with Born charges found by perturbation theory with r²SCAN.", "By direction, the solution came to 0.63 W/(m K) along a, 0.77 along b and 0.62 along c, and its principal values are 0.60, 0.65 and 0.77. The lowest lies 33° from the normal to a and b.", "The heat capacity is 1.72 MJ/(m³ K). In displacements as large as classical thermal motion's, the cubic forces are 27% of the harmonic ones. The strongest bonds set that figure, which says little of a loosely held atom. Over all the modes, most of which carry little heat, the phonons' widths are on average 10.9% of their frequencies. Four-phonon collisions make 22% of the scattering of those that carry the heat.", "Half of the heat is carried by phonons below 37 cm⁻¹, and nine tenths below 127, in a spectrum that reaches 303. Half is carried by free paths of over 7.1 nm, in modes that hold 0.54% of the heat capacity. Half is carried by phonons that are faster than 2.2 km/s, and half by those that live longer than 3.2 ps. These medians follow whichever modes still carry the heat, so more scattering can raise them.", "By frequency, in steps of 25 cm⁻¹ from zero, the shares of the heat are 27, 33, 11, 9, 10, 3, 1, 2 and 1%, with 4% above 225. By branch, counted from the lowest at each wavevector, the first 6 carry 16, 25, 22, 2, 3 and 2%, and the other 30 together 30%.", "These are the 8 modes with the largest shares of the heat on this mesh of 637 wavevectors, each with its number of equivalent wavevectors, its frequency, speed and lifetime, and their joint share: branch 3 at q = (0, 1/13, 0), ×2, 29 cm⁻¹, 4.4 km/s, 10 ps, 4.1%; branch 2 at q = (0, 0, 1/7), ×2, 13 cm⁻¹, 2.6 km/s, 33 ps, 3.5%; branch 3 at q = (0, 0, 1/7), ×2, 22 cm⁻¹, 4.3 km/s, 12 ps, 3.5%; branch 2 at q = (0, 1/13, 0), ×2, 16 cm⁻¹, 2.6 km/s, 20 ps, 2.7%; branch 3 at q = (1/7, 0, 0), ×2, 31 cm⁻¹, 4.2 km/s, 6.8 ps, 2.6%; branch 3 at q = (0, 1/13, 1/7), ×4, 36 cm⁻¹, 4.1 km/s, 4.7 ps, 2.6%; branch 2 at q = (1/7, 1/13, 0), ×4, 24 cm⁻¹, 2.5 km/s, 12 ps, 2.5%; branch 1 at q = (0, 0, 1/7), ×2, 13 cm⁻¹, 2.6 km/s, 21 ps, 2.1%. The modes nearest Γ also stand for the longer waves that the mesh misses, so their shares, and those of the lowest frequencies, depend on the mesh. The four-phonon rates are sampled at random, so the lifetime and share of a mode that is scattered mostly that way can be far off.", "It would be 24% higher without four-phonon scattering, the same with one isotope of each element, and the same by relaxation times, which treat every collision as resisting the flow. Tunnelling between modes gives 37% of it, or 0.25 W/(m K), which is left out of the shares of the heat above. Our own correction for the longest sound waves, which phono3py's mesh samples poorly, gives 10% of the conductivity. In grains of 100 nm, whose walls scatter every phonon, it is 0.61 W/(m K), or 91% as much. That includes 0.25 W/(m K) of tunnelling, which was calculated again with the walls' scattering added to the modes' widths. Of the heat in those grains, tunnelling aside, half is carried below 43 cm⁻¹ and nine tenths below 142, and the lowest three branches carry 57%. With tunnelling, the conductivity within such a grain is 0.59 W/(m K) along a, 0.71 along b and 0.55 along c. Tunnelling isn't calculated again for the mean values without four-phonon scattering and with one isotope of each element, but is held at 0.25 W/(m K).", "By the fitted force constants, the lowest optical mode at Γ is 55 cm⁻¹, with 64% of its kinetic energy on Ag, 19% on La and 12% on S; and the lowest mode of the waves that double the cell, at q = (1/2, 0, 1/2), is 39 cm⁻¹, with 65% of its kinetic energy on Ag and 21% on La. Under 40 cm⁻¹ the fit can be off by tens of cm⁻¹, and can hide a weak instability. A mode can be low because its atoms are heavy, so these shares needn't show which atom is held most loosely.", "At 600 K its phonons are strongly damped. Heat then also shifts their frequencies, which is left out, and can change the value by a third or more.", "A separate calculation of its harmonic spectrum, by frozen waves, found no imaginary mode at its own wavevectors.", "The remaining notes are on the crystal's structure and ground state.", "The crystal's relaxation moved far from the starting structure."]}, "run_times": {"this_property": ["Drawing of randomly displaced supercells: 2 s on 4 vCPUs (AMD EPYC).", "r²SCAN+rVV10 single point, 122 runs: from 5 s (36 atoms, 2×2×2 k-mesh) to 70 s (60 atoms, 2×2×2 k-mesh) on 16 vCPUs, summing to 42 min.", "r²SCAN DFPT permittivity and Born charges with their ground state (12 atoms, 60 k-points, further k-points of its own for the field's response): 67 s on 16 vCPUs (Intel Xeon).", "phono3py and FourPhonon, phonon Boltzmann transport with three-phonon scattering and randomly sampled four-phonon processes, after a fit of force constants to given forces (12 atoms, 637 three-phonon q-points): 4.5 min on 16 vCPUs (AMD EPYC).", "Together these used 13 vCPU-hours."]}}